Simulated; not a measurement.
{"formula": "TlPd2F5", "space_group": "Imma", "property": "relaxed structure and formation energy", "method": {"name": "r²SCAN", "program": "our DFT code", "known_error": "On oxides and halides in our tests, it missed measured formation enthalpies by 0.07 eV per atom and volumes by 1% on average. Its competing phases and elements may have used any of our builds. Put on one zero, their energies agreed within 0.13 meV per atom in nine of ten, but about one magnetic run in fifty ended in another state."}, "notes": ["The values with spin–orbit coupling rest on a further run, with no atom moved and the spins started along c. All the others leave it out. In our tests on six compounds, our DFT code and VASP differed by 0.01 eV per atom on average in the coupling's effect on the formation energy.", "The hull is built from a list of measured and predicted phases of these elements, in the same method. Most of those were relaxed by a learned potential and then loosely by DFT, which in a few left the potential's cell as it was.", "In our tests the cohesive energies of 22 transition metals missed by 0.4 eV per atom on average, and a compound carries its elements' errors in proportion.", "Without spin–orbit coupling, which lowers free atoms of Tl, Pb, Bi and Po, the cohesive energy is too high.", "A label such as Pd1 counts that element's sites, in the structure's order.", "The formation energy is relative to hcp Tl, fcc Pd (ferromagnetic in r²SCAN, unlike the real metal; the moments lower that metal by about 10 meV per Pd atom) and F₂ molecules.", "Our list of phases has no other structure of this formula, so none was compared.", "r²SCAN can choose the wrong magnetic order, or give one to a crystal that really has none."], "caution": "Some of these results are doubtful; see the notes after them.", "structure": {"cell": {"a": 6.254, "b": 7.756, "c": 10.651}, "sites": [["Tl", "4e", 0, 0.25, 0.6026], ["Pd", "4a", 0, 0, 0], ["Pd", "4c", 0.25, 0.25, 0.25], ["F", "4e", 0, 0.25, 0.9114], ["F", "16j", 0.2323, 0.0708, 0.3809]], "relaxed_in": "r²SCAN", "before_relaxation": {"source": "a calculated one, made by putting other elements into a structure from the Materials Project or the Crystallography Open Database and relaxing it with the learned potential PET-OMat", "space_group": "Imma", "cell": {"a": 6.336, "b": 7.892, "c": 10.91}, "sites": [["Tl", "4e", 0, 0.25, 0.5996], ["Pd", "4a", 0, 0, 0], ["Pd", "4c", 0.25, 0.25, 0.25], ["F", "4e", 0, 0.25, 0.9159], ["F", "16j", 0.2362, 0.0716, 0.3795]]}}, "values": {"formation_energy_eV_per_atom": -1.567, "energy_above_hull_meV_per_atom": 11, "cohesive_energy_eV_per_atom": 3.4, "band_gap_eV": 0.69, "gap_is_direct": true, "least_direct_gap_eV": 0.69, "density_g_per_cm3": 6.59, "volume_Å3_per_atom": 16.14, "magnetic_order": "antiferromagnetic", "kind_of_order_is_decided_in_this_method": true, "net_moment_μB_per_formula_unit": 0.0, "formation_energy_with_spin_orbit_eV_per_atom": -1.543, "band_gap_with_spin_orbit_eV": 0.66, "dimensions_of_bonding": 3, "is_polar": false, "nearest_neighbours_Å": {"Pd–F": 1.97, "Tl–F": 2.89}, "neighbours": {"Tl": "11 F at 2.89 to 3.29 Å", "Pd1": "6 F (2 at 2.16 and 4 at 2.17 Å) [PdF₆ octahedron, angles 79 to 101°]", "Pd2": "4 F at 1.97 Å [PdF₄ square]", "F1": "2 Pd at 2.16 Å (128° apart) and 3 Tl (2 at 3.13 and 1 at 3.29 Å)", "F2": "2 Pd at 1.97 and 2.17 Å (123° apart) and 2 Tl at 2.89 and 3.10 Å"}, "shortest_distances_of_other_pairs_Å": {"Pd–Pd": 3.13, "Tl–Pd": 3.84}, "lowest_mixture_of_other_formulas": [{"formula": "TlPdF3", "space_group": "Pm-3m", "share_of_atoms": 0.625, "formation_energy_eV_per_atom": -1.678, "structure_is_from": "the Materials Project"}, {"formula": "PdF2", "space_group": "Pa-3", "share_of_atoms": 0.375, "formation_energy_eV_per_atom": -1.412, "structure_is_from": "the Materials Project"}], "energy_above_that_mixture_meV_per_atom": 11}, "notes_on_the_results": {"notes": ["DFT reaches this structure both by itself and after a learned potential has taken the relaxation's first steps. No distortion of lower symmetry was looked for, except any that an order of spins or orbitals brings, so the crystal may be unstable against one.", "Through its 11 F, Tl shares faces with 2 Tl and 4 Pd, edges with 2 Tl and 2 Pd, and corners with 2 Tl and 6 Pd. Through its 6 F, Pd1 shares faces with 4 Tl, and corners with 2 Tl and 6 Pd (Pd–F–Pd 123 to 128°). Through its 4 F, Pd2 shares edges with 2 Tl, and corners with 4 Tl and 4 Pd (Pd–F–Pd 123°).", "The PdF₂ in the mixture lies 2 meV per atom below its usual form, which is in space group P4_2/mnm (COD 2310524).", "The band gap is direct, at Γ.", "Without a U, the gap in r²SCAN of a compound with moments on an open d shell can be several times too narrow."]}, "run_times": {"relaxation_and_ground_state": ["The learned potential PET-MAD, first guess at the structure, which DFT may not use (16 atoms): 11 s on 4 vCPUs (Intel Xeon).", "Our DFT code, r²SCAN single point, 6 runs (16 atoms): from 7 s (48 k-points, light settings) to 18 s (45 k-points, spin-polarised) on 4 vCPUs, summing to 76 s.", "Our DFT code, r²SCAN single point, 7 runs (spin-polarised): from 10 s (32 atoms, 24 k-points, light settings) to 26 s (16 atoms, 192 k-points) on 16 vCPUs, summing to 1.7 min.", "Our DFT code, r²SCAN relaxation, 6 runs (16 atoms, spin-polarised): from 10 s (72 k-points, 2 steps) to 21 s (72 k-points, 8 steps) on 16 vCPUs, summing to 88 s.", "Our DFT code, r²SCAN single point with band energies, 3 runs (16 atoms, spin-polarised): from 10 s (48 k-points, bands at 13 k-points) to 31 s (144 k-points, bands at 164 k-points) on 16 vCPUs (AMD EPYC), summing to 56 s.", "Our DFT code, r²SCAN+SOC single point with band energies (16 atoms, 48 k-points, bands at 13 k-points): 19 s on 16 vCPUs (AMD EPYC).", "Together these used 76 vCPU-minutes."]}}